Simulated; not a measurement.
{"formula": "Y5BiTe5", "space_group": "C2/m", "property": "electric field gradients and quadrupole couplings", "method": {"name": "r²SCAN+rVV10", "program": "dft", "known_error": "In our tests on 74 crystals, 83 quadrupole couplings of various elements lay typically 10% from the measured ones, and within 25% four times in five, though small ones can be far off."}, "notes": ["The gradients are for atoms at rest. Vzz is the tensor's principal value of largest size. A coupling is the size of eQVzz/h, for the isotope's tabulated quadrupole moment Q (Stone, IAEA, INDC(NDS)-0833, 2021, and for Bi arXiv:2503.19488). A site's number counts its element's sites in the structure's order. The gradients are calculated with harder PAW data than usual, which can change the gradients at elements other than Bi by about a tenth.", "Spin–orbit coupling is left out, which can move the gradients at and beside Bi and Te. In our tests it moved some heavy elements' by next to nothing, and Bi's in Bi₂Se₃ by over half."], "caution": "Some of these results are doubtful; see the notes after them.", "values": {"sites": {"Y1": {"Vzz_1e21_V_per_m2": -2.53, "asymmetry": 0.49}, "Y2": {"Vzz_1e21_V_per_m2": 2.55, "asymmetry": 0.51}, "Y3": {"Vzz_1e21_V_per_m2": 1.6, "asymmetry": 0.81}, "Bi": {"Vzz_1e21_V_per_m2": 4.32, "asymmetry": 0.12, "Vzz_axis": "along b (towards a neighbouring Y)", "isotope": "209Bi", "quadrupole_coupling_size_MHz": 44.0, "highest_NQR_line_MHz": 7.33}, "Te1": {"Vzz_1e21_V_per_m2": -9.8, "asymmetry": 0.21}, "Te2": {"Vzz_1e21_V_per_m2": -2.81, "asymmetry": 0.08}, "Te3": {"Vzz_1e21_V_per_m2": -3.91, "asymmetry": 0.26}}}, "structure": {"cell": {"a": 13.718, "b": 6.167, "c": 8.665, "beta": 108.27}, "sites": [["Y", "2a", 0, 0, 0], ["Y", "4i", 0.3347, 0, 0.1717], ["Y", "4i", 0.3351, 0, 0.6639], ["Bi", "2b", 0, 0.5, 0], ["Te", "2d", 0, 0.5, 0.5], ["Te", "4i", 0.1629, 0, 0.3372], ["Te", "4i", 0.1663, 0, 0.83]], "relaxed_in": "r²SCAN+rVV10", "starting_structure": "a calculated one from the Alexandria database"}, "ground_state": {"method": "r²SCAN+rVV10", "program": "dft", "energy_above_hull_meV_per_atom": 8, "magnetic_order": "none"}, "notes_on_the_results": {"notes": ["At Bi, a coarser mesh of k-points changes the gradient by 6%.", "By Löwdin's projections, Bi's p orbital along the axis of Vzz holds 1.32 electrons, and the two across it 1.33 each on average. These counts move charge from anions to cations, so they compare only between sites with like neighbours, and to about 0.03 electron. In our tests an imbalance of under 0.2 electron followed the gradient poorly.", "At Y1, Y2, Y3, Te1, Te2 and Te3, a coarser mesh of k-points may change the gradient by up to a quarter, or by 0.04 × 10²¹ V/m² where it is small.", "Where the asymmetry is near 1, Vzz's sign and axis say little."]}, "run_times": {"this_property": ["r²SCAN+rVV10 single point with electric field gradients, 2 runs (11 atoms, 800 eV cutoff): 40 s (288 k-points) and 69 s (576 k-points) on 16 vCPUs (AMD EPYC).", "r²SCAN+rVV10 single point (11 atoms, 288 k-points): 23 s on 16 vCPUs (AMD EPYC).", "Together these used 35 vCPU-minutes."]}}